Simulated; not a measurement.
{"property": "how strain changes a hop's barrier", "host": "zinc-blende GaSb", "formula": "GaSb", "defect": "Ti on a site of Ga paired with a vacancy of Ga", "symbol": "Ti_Ga–v_Ga", "method": "Plane-wave PAW DFT, in a supercell of 256 sites with one k-point away from Γ, Gaussian smearing of 0.01 eV and no symmetry, at 0 K and without vibrations, dispersion or spin–orbit coupling. The starts are the lowest form and the highest saddle of the lowest path for long-range travel that a search with elastic bands had found in r²SCAN, without strain and with an older build. That path keeps the vacancy within 6.0 Å of the guest. r²SCAN relaxed the atoms to 0.005 eV/Å without strain, and to 0.01 at each strain of the series. The saddle, to twice those forces, came from a minimum-mode search that tested its curvature and order once but not its ends, and was mostly followed by relaxations across that mode and our own Newton steps along it. HSE06 and PBEsol each moved the atoms again, without strain. Each method has its own lattice and elastic constants, and its cutoff's middle is 450 eV in r²SCAN, 390 eV in HSE06 and 390 eV in PBEsol. Each relaxed cell was searched for lower electronic states. A strained one starts from the unstrained structure and magnetic order, so another form may come lower under strain. Dipoles come from the stress less the perfect supercell's, averaged over the defect's own symmetry. Charged formation energies have Kumagai and Oba's correction, with r²SCAN's static permittivity and its slope in the strain. Their dipoles take the band edge's own slope, in place of the program's estimated offset. A barrier is a plain difference of energies.", "known_error": "This kind missed its check against measurements. The main methods missed five measured migration volumes, all small, by 93% of their mean size on average. Only one was in a host with a gap, germanium, where r²SCAN has the right sign but over twice the size. No saddle's anisotropy was checked. A migration volume can depend on the supercell's size, mostly in oxides and Ge. In r²SCAN a larger supercell changed 13 of 77 migration volumes by over 10% and 0.5 Å³, with a median of 19% among those. Ten of them were among the 32 in oxides, and two among the five in Ge.", "definitions": "Strain and stress are positive in tension. The conventional cell's a lies along x and its b in the plane of x and y, and tensors are listed as xx, yy, zz, yz, xz and xy. The elastic dipole is minus the formation energy's slope in the strain, with the atoms' chemical potentials fixed. The relaxation volume is that energy's slope in the pressure, where 1 Å³ is 6.24 meV/GPa. It's the crystal's change of volume at a fixed number of sites. An atom's listed neighbours are only its nearest, and may leave out bonds that are over about a tenth longer. So these volumes and the series leave out the new site that a vacancy's atom may take elsewhere, which its formation volume and enthalpy would include. A charged defect's values depend on where its electrons go, and have the Fermi level tied to the valence band's top unless they name the conduction band. Where a strain splits either edge, dipoles and slopes take its mean. The barrier is the saddle's energy over the lowest form's, which needn't lie beside it, and leaves out the defect's formation. The migration dipole is the saddle's less the mean over the lowest form's orientations, and a positive migration volume means that pressure raises the barrier. Under biaxial strain the crystal is a film on the named plane with a free face, and under uniaxial stress a bar along the named direction with free sides, both by linear elasticity. Slopes are for the printed orientation under each equivalent plane or direction. The series takes at each sign the one that lowers the energy most, as if the defect could turn, and does so for the form and the saddle separately, so it gives the easiest copy of this hop, which needn't be enough for long-range travel. The barrier's slopes hold only while a strain splits the lowest form's orientations by less than kT.", "notes": ["Another saddle on the path lay within 0.15 eV of this one, and could become the highest under strain.", "Another form lay within 0.15 eV of the lowest, and could fall below it under strain.", "This charge needn't be the stable one at a given Fermi level.", "In r²SCAN the search for lower electronic states lowered the saddle by 0.11 eV, and the values are for that lower state."], "host_crystal": {"space_group": "F-43m", "a_b_c_Å": {"r²SCAN": [6.132, 6.132, 6.132], "HSE06": [6.141, 6.141, 6.141], "PBEsol": [6.111, 6.111, 6.111]}, "volume_per_atom_Å3": {"r²SCAN": 28.82, "HSE06": 28.94, "PBEsol": 28.53}, "bulk_modulus_GPa": {"r²SCAN": 54, "HSE06": 54, "PBEsol": 48}, "elastic_constants_in_r²SCAN_GPa": {"C11": 87, "C12": 37, "C44": 44}, "band_gap_eV": {"r²SCAN": 0.42, "HSE06": 0.73}, "gap_under_pressure_meV_per_GPa": {"r²SCAN": 141.1, "HSE06": 153.1}}, "lowest_form": {"charge": -2, "net_spin_μB": 0, "structure_in_r²SCAN": {"point_group_within_0.04_Å": "m", "in_words": "One Ti has 4 Sb at 2.62 to 2.72 Å, and lies on a site of Ga, which in the perfect crystal has 4 neighbours at a mean 2.65 Å. A site of Ga, which in the perfect crystal has 4 neighbours at a mean 2.65 Å, is empty, with 3 Sb at 2.30 to 2.32 Å and 1 Sb at 2.57 Å from its middle. The host's other largest moves are Sb by 0.35 Å, Sb by 0.33 Å and Sb by 0.33 Å.", "nearest_atoms_Å": ["Ti -1.51 -1.51 0.00", "Sb 2.83 2.83 -1.34", "Sb 0.17 2.85 1.34", "Sb 2.85 0.17 1.34", "Sb 0.03 0.03 -1.48", "Sb -3.08 0.04 1.57", "Sb 0.04 -3.08 1.57", "Sb -3.08 -3.08 -1.56"]}, "Bader_charges_and_volumes_in_r²SCAN": "Ti +1.33 e and 14.7 Å³; the perfect host's Ga +0.38 e and 20.9 Å³; the perfect host's Sb -0.38 e and 36.8 Å³", "elastic_dipole_eV": {"r²SCAN": [-5.1, -5.1, -4.5, 0.1, 0.1, -1.4], "HSE06": [-5.4, -5.4, -4.9, 0.2, 0.2, -1.4]}, "relaxation_volume_Å3": {"r²SCAN": -14.7, "HSE06": -15.7}, "relaxation_volume_with_the_Fermi_level_at_the_conduction_band_Å3": {"r²SCAN": -59.9, "HSE06": -64.8}}, "saddle": {"charge": -2, "net_spin_μB": 0, "structure_in_r²SCAN": {"point_group_within_0.04_Å": "m", "in_words": "One Ti has 4 Sb at 2.62 to 2.81 Å and 1 Ga at 2.69 Å, and lies 0.33 Å from a site of Ga, which in the perfect crystal has 4 neighbours at a mean 2.65 Å. One Ga lies between the sites, with 1 Sb at 2.66 Å, 1 Ti at 2.69 Å and 2 Sb at 2.90 Å. A site of Ga, which in the perfect crystal has 4 neighbours at a mean 2.65 Å, is empty, with 1 Sb at 2.23 Å and 3 Sb at 2.58 to 2.73 Å from its middle. A second has the same distances. The host's other largest moves are Sb by 0.43 Å, Sb by 0.43 Å and Ga by 0.34 Å. The largest moments, in μB, are 0.53 on Sb, -0.13 on Sb and -0.13 on Sb.", "nearest_atoms_Å": ["Ti 1.88 1.03 -1.03", "Ga 0.05 -0.36 0.37", "Sb -2.29 2.49 3.12", "Sb -2.29 -3.12 -2.49", "Sb 0.57 -0.37 3.22", "Sb 0.57 -3.22 0.37", "Sb 0.54 -0.29 -2.85", "Sb 0.54 2.85 0.29", "Sb -2.61 -0.33 0.33", "Sb 3.64 -0.45 0.45", "Sb 3.55 2.63 -2.63", "Ga 2.25 -2.08 2.08"]}, "Bader_charges_and_volumes_in_r²SCAN": "Ti +1.30 e and 13.5 Å³; Ga +0.20 e and 20.9 Å³", "elastic_dipole_eV": {"r²SCAN": [-4.1, -6.5, -6.5, -4.4, 3.4, -3.4], "HSE06": [-4.1, -6.8, -6.8, -4.3, 3.3, -3.3]}, "relaxation_volume_Å3": {"r²SCAN": -17.1, "HSE06": -17.7}, "relaxation_volume_with_the_Fermi_level_at_the_conduction_band_Å3": {"r²SCAN": -62.3, "HSE06": -66.7}}, "hop": {"largest_moves_between_its_ends": "Sb by (0.0, 1.2, 1.2) Å and Ga by (0.0, 0.7, 0.7) Å", "barrier_eV": {"r²SCAN": 1.33, "HSE06": 1.42, "PBEsol": 1.1}, "migration_dipole_eV": {"r²SCAN": [0.8, -1.6, -1.6, -4.4, 3.4, -3.4], "HSE06": [1.1, -1.5, -1.5, -4.3, 3.3, -3.3], "PBEsol": [0.0, -2.1, -2.1, -5.3, 3.3, -3.3]}, "migration_volume_Å3": {"r²SCAN": -2.4, "HSE06": -2.0, "PBEsol": -4.7}, "slopes_of_the_barrier": {"meV_per_%_of_biaxial_strain": {"(0 0 1), (0 1 0)": {"r²SCAN": -6, "HSE06": -9, "PBEsol": 2}, "(1 0 0)": {"r²SCAN": 39, "HSE06": 40, "PBEsol": 41}}, "meV_per_%_of_strain_under_uniaxial_stress": {"[1 1 0], [1 0 -1]": {"r²SCAN": 32, "HSE06": 30, "PBEsol": 35}, "[1 -1 0], [1 0 1]": {"r²SCAN": -38, "HSE06": -38, "PBEsol": -33}, "[0 1 1]": {"r²SCAN": 64, "HSE06": 64, "PBEsol": 75}, "[0 1 -1]": {"r²SCAN": -26, "HSE06": -25, "PBEsol": -35}}}, "classical_rates_with_an_assumed_prefactor_of_1e13_per_s": {"at_400_°C": {"log10_of_hops_per_s": {"r²SCAN": 3.0, "HSE06": 2.3, "PBEsol": 4.8}, "factor_at_1_GPa_of_pressure": {"r²SCAN": 1.3, "HSE06": 1.2, "PBEsol": 1.7}, "range_of_the_methods_in_decades": 2.4}}}, "agreement_of_the_methods": "Each of the defect's volumes and slopes has 2 to 3 methods. Of the 11 that aren't close to zero, they differ on the sign of 1 (the biaxial slope for the barrier on (0 0 1)), and their range is a median 13% of the largest size.", "series_in_r²SCAN": {"hydrostatic_pressure": {"volume_change_%": [-1.5, 0.0, 1.5], "pressure_GPa": [0.83, 0.0, -0.77], "lowest_form": {"mean_distance_from_Ti_to_its_4_nearest_Sb_Å": [2.683, 2.691, 2.699], "mean_distance_from_an_empty_site_of_Ga_to_its_neighbours_Å": [2.335, 2.379, 2.421]}, "saddle": {"mean_distance_from_Ti_to_its_4_nearest_Sb_Å": [2.689, 2.697, 2.706], "mean_distance_from_an_empty_site_of_Ga_to_its_neighbours_less_any_that_has_left_its_site_Å": [2.532, 2.567, 2.601]}, "barrier_eV": [1.318, 1.332, 1.34]}, "biaxial_strain_on_(0 0 1)_unless_another_is_named": {"strain_%": [-2.0, -1.0, 0.0, 1.0, 2.0], "stress_GPa": [-1.99, -0.96, 0.0, 0.89, 1.71], "volume_change_per_unit_strain": 1.15, "lowest_form": {"plane": ["(0 0 1)", "(0 0 1)", null, "(0 1 0)", "(0 1 0)"], "mean_distance_from_Ti_to_its_4_nearest_Sb_Å": [2.68, 2.685, 2.691, 2.697, 2.703], "mean_distance_from_an_empty_site_of_Ga_to_its_neighbours_Å": [2.323, 2.35, 2.379, 2.415, 2.452]}, "saddle": {"plane": ["(1 0 0)", "(1 0 0)", null, "(0 0 1)", "(0 0 1)"], "mean_distance_from_Ti_to_its_4_nearest_Sb_Å": [2.686, 2.69, 2.697, 2.702, 2.708], "mean_distance_from_an_empty_site_of_Ga_to_its_neighbours_less_any_that_has_left_its_site_Å": [2.507, 2.538, 2.567, 2.593, 2.62]}, "barrier_eV": [1.246, 1.296, 1.332, 1.325, 1.313]}, "uniaxial_stress_along_[1 1 0]_unless_another_is_named": {"strain_%": [-1.0, 0.0, 1.0], "stress_GPa": [-0.92, 0.0, 0.87], "volume_change_per_unit_strain": 0.56, "lowest_form": {"direction": ["[1 1 0]", null, "[1 -1 0]"], "mean_distance_from_Ti_to_its_4_nearest_Sb_Å": [2.689, 2.691, 2.694], "mean_distance_from_an_empty_site_of_Ga_to_its_neighbours_Å": [2.368, 2.379, 2.397]}, "saddle": {"direction": ["[0 1 1]", null, "[1 -1 0]"], "mean_distance_from_Ti_to_its_4_nearest_Sb_Å": [2.696, 2.697, 2.699], "mean_distance_from_an_empty_site_of_Ga_to_its_neighbours_less_any_that_has_left_its_site_Å": [2.548, 2.567, 2.582]}, "barrier_eV": [1.282, 1.332, 1.303]}}, "run_times": ["r²SCAN relaxation and search for lower states of the perfect supercell, in the DFT code (256 atoms): 336 s on 32 vCPUs (Intel Xeon).", "r²SCAN relaxation and search for lower states, in the DFT code (255 atoms): 1,556 s on 32 vCPUs (AMD EPYC 9755).", "r²SCAN relaxations and searches for lower states under strain of the perfect supercell, in the DFT code, 7 runs (256 atoms): 1,052 to 2,078 s each on 32 vCPUs (AMD EPYC 9755).", "r²SCAN relaxations and searches for lower states under strain, in the DFT code (255 atoms): 14,789 s on 32 vCPUs (Intel Xeon Platinum 8488C).", "r²SCAN saddle search and search for lower states, in the DFT code (255 atoms): 14,470 s on 32 vCPUs (Intel Xeon 6975P-C).", "r²SCAN saddle searches and searches for lower states under strain, in the DFT code (255 atoms): 11,791 s on 32 vCPUs (Intel Xeon 6975P-C).", "HSE06 relaxation and search for lower states of the perfect supercell, in the DFT code (256 atoms): 101 s on one H100.", "HSE06 relaxation and search for lower states, in the DFT code (255 atoms): 299 s on one H100.", "HSE06 saddle search and search for lower states, in the DFT code (255 atoms): 169 s on one H100.", "PBEsol relaxation and search for lower states of the perfect supercell, in the DFT code (256 atoms): 371 s on 32 vCPUs (AMD EPYC 9755).", "PBEsol relaxation and search for lower states, in the DFT code (255 atoms): 1,074 s on 32 vCPUs (AMD EPYC 9755).", "PBEsol saddle search and search for lower states, in the DFT code (255 atoms): 1,123 s on 32 vCPUs (Intel Xeon 6975P-C)."]}